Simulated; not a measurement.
{"formula": "Ce2PmSm3N6", "space_group": "C2/m", "property": "magnetic ground state among collinear orders", "method": {"name": "r²SCAN", "program": "our DFT code", "known_error": "On compounds of Ce, Yb and the actinides in our tests, it told rightly whether a magnet has a net moment or is an antiferromagnet in 29 of 41, and gave moments to 30 of 43 that have no magnetic order. Its competing phases and elements may have used any of our builds. Put on one zero, their energies agreed within 0.13 meV per atom in nine of ten, but about one magnetic run in fifty ended in another state."}, "notes": ["The moments are spins alone, and a site's is that within a sphere whose radius is about 0.4 of its atom's shortest bond.", "Pm and Sm are calculated as trivalent, with their 4f electrons held in the core, so those moments and levels are left out. Their PAW files are pslibrary's, regenerated with an added f projector that was set by agreement with VASP.", "r²SCAN leaves the 4f electron of trivalent Ce at the Fermi level, which can make an insulator a metal. A partly filled 4f shell has several states in r²SCAN, and a calculation can end in one that is up to 0.1 eV per atom above the lowest.", "r²SCAN can give a metal moments that are too large, or that the real one lacks, and can choose the wrong order.", "The moment on Ce is the spin alone, without the orbital moment, which opposes the spin and is usually larger."], "caution": "Some of these results are doubtful; see the notes after them.", "structure": {"cell": {"a": 6.199, "b": 10.736, "c": 6.202, "beta": 109.46}, "sites": [["Ce", "4g", 0, 0.3333, 0], ["Pm", "2a", 0, 0, 0], ["Sm", "2d", 0, 0.5, 0.5], ["Sm", "4h", 0, 0.1669, 0.5], ["N", "4i", 0.2569, 0, 0.7524], ["N", "8j", 0.2481, 0.3303, 0.7535]], "relaxed_in": "r²SCAN", "starting_structure": "a calculated one from the Alexandria database"}, "values": {"magnetic_order_without_the_4f_moments_of_Pm_and_Sm": "antiferromagnetic", "kind_of_order_is_decided_in_this_method": false, "net_moment_without_the_4f_moments_of_Pm_and_Sm_μB_per_formula_unit": 0.0, "site_moments_without_the_4f_moments_of_Pm_and_Sm_μB": {"Ce": [0.45, -0.45]}, "list_of_orders": [{"order": "the ground state's order (spins opposed in none of the Ce–Ce pairs at 3.58 Å and 2/5 at 6.20 Å)", "energy_meV_per_magnetic_atom": -2.8}, {"order": "parallel spins", "energy_meV_per_magnetic_atom": 0}, {"order": "spins opposed in 1/3 of the Ce–Ce pairs at 3.58 Å and 2/5 at 6.20 Å", "energy_meV_per_magnetic_atom": 6.6}, {"order": "spins opposed in 1/3 of the Ce–Ce pairs at 3.58 Å and half at 6.20 Å", "energy_meV_per_magnetic_atom": 6.8}, {"order": "spins opposed in all of the Ce–Ce pairs at 3.58 Å and 1/5 at 6.20 Å", "energy_meV_per_magnetic_atom": 24}]}, "ground_state": {"method": "r²SCAN", "program": "our DFT code", "energy_above_hull_meV_per_atom": 0}, "notes_on_the_results": {"notes": ["By their coarse meshes of k-points, the list's energies can be several meV off.", "The magnetic order is undecided, since the lowest states are too close to rank with confidence. One of them has a net moment of 1.1 μB per formula unit, and the values are for another. Spins are parallel out to 3.58 Å, and opposed in 2/5 of the Ce–Ce pairs at 6.20 Å and in 4/7 at 7.16 Å. The spins form alternating (001) layers, 5.8 Å apart.", "This is the lowest state found from 14 collinear starts. The list's distances and energies, per Ce, are from rougher runs with fewer k-points, on the structure relaxed from parallel spins. With the full k-points, and relaxed only where that promised a gain, this state lies 2.6 meV per Ce below parallel spins. Relaxing this order promised next to no gain, so its structure is the one to which the parallel start relaxed. The list leaves out further states, from +6.8 up."]}}